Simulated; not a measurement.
{"formula": "HfZrRh2Sb2", "space_group": "R3m", "property": "electric field gradients and quadrupole couplings", "method": {"name": "r²SCAN", "program": "dft", "known_error": "In our tests on 74 crystals, 83 quadrupole couplings of various elements lay typically 10% from the measured ones, and within 25% four times in five, though small ones can be far off."}, "notes": ["The gradients are for atoms at rest. Vzz is the tensor's principal value of largest size. A coupling is the size of eQVzz/h, for the isotope's tabulated quadrupole moment Q (Stone, IAEA, INDC(NDS)-0833, 2021). A site's number counts its element's sites in the structure's order.", "Spin–orbit coupling is left out, which can move the gradients at and beside Hf and Sb. In our tests it moved some heavy elements' by next to nothing, and Bi's in Bi₂Se₃ by over half.", "The remaining notes are on the crystal's structure and ground state.", "The gap in r²SCAN is typically 20 to 30% too narrow, by our tests."], "structure": {"cell": {"a": 4.441, "c": 21.761}, "sites": [["Hf", "3a", 0, 0, 0], ["Zr", "3a", 0, 0, 0.4999], ["Rh", "3a", 0, 0, 0.1245], ["Rh", "3a", 0, 0, 0.6254], ["Sb", "3a", 0, 0, 0.2504], ["Sb", "3a", 0, 0, 0.7496]], "relaxed_in": "r²SCAN", "starting_structure": "a calculated one from the Alexandria database"}, "values": {"sites": {"Hf": {"Vzz_1e21_V_per_m2": 0.33, "asymmetry": 0.0, "isotope": "177Hf", "quadrupole_coupling_size_MHz": 27.1, "highest_NQR_line_MHz": 5.8}, "Zr": {"Vzz_1e21_V_per_m2": -0.166, "asymmetry": 0.0, "isotope": "91Zr", "quadrupole_coupling_size_MHz": 0.706, "highest_NQR_line_MHz": 0.212}, "Rh1": {"Vzz_1e21_V_per_m2": 0.085, "asymmetry": 0.0}, "Rh2": {"Vzz_1e21_V_per_m2": -0.029, "asymmetry": 0.0}, "Sb1": {"Vzz_1e21_V_per_m2": 1.23, "asymmetry": 0.0, "Vzz_axis": "along c (towards a neighbouring Rh)", "isotope": "121Sb", "quadrupole_coupling_size_MHz": 16.2, "highest_NQR_line_MHz": 4.85}, "Sb2": {"Vzz_1e21_V_per_m2": -1.19, "asymmetry": 0.0, "Vzz_axis": "along c (towards a neighbouring Rh)", "isotope": "121Sb", "quadrupole_coupling_size_MHz": 15.6, "highest_NQR_line_MHz": 4.69}}}, "ground_state": {"method": "r²SCAN", "program": "dft", "energy_above_hull_meV_per_atom": 0, "magnetic_order": "none"}, "notes_on_the_results": {"notes": ["By Löwdin's projections, Sb1's p orbital along the axis of Vzz holds 1.23 electrons, and the two across it 1.23 each on average; Sb2's p orbital along the axis of Vzz holds 1.23 electrons, and the two across it 1.22 each on average. These counts move charge from anions to cations, so they compare only between sites with like neighbours, and to about 0.03 electron. In our tests an imbalance of under 0.2 electron followed the gradient poorly."]}, "run_times": {"this_property": ["r²SCAN single point with electric field gradients (6 atoms, 338 k-points): 20 s on 4 vCPUs (AMD EPYC).", "r²SCAN single point (6 atoms, 338 k-points): 13 s on 4 vCPUs (AMD EPYC).", "Together these used 2.2 vCPU-minutes."]}}